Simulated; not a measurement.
{"formula": "Na3Mn2US6", "space_group": "C2/m", "property": "refractive index and optical absorption", "method": {"name": "r²SCAN by independent particles, moved to HSE06's gap, without excitons, local fields, phonons or spin–orbit coupling", "program": "dft", "known_error": "We have no test on magnets, and in our tests on 54 other crystals with direct gaps over 1.2 eV, it missed the refractive index measured below the gap by 3% on average."}, "notes": ["Spin–orbit coupling, which is left out, splits a partly filled f shell, and may change the gap and this spectrum markedly.", "The onsets share the error of HSE06's gap. We have no test on such magnets, and in our tests on four magnetic dioxides of actinides HSE06 missed the measured gap by 0.3 eV on average.", "Coordinates of k are in the reciprocal axes of the conventional cell.", "The remaining notes are on the crystal's structure and ground state.", "A partly filled 5f shell has several states in r²SCAN, and a calculation can end in one that is up to 0.1 eV per atom above the lowest, with another gap and another ranking of the magnetic orders.", "The ground state's moments on uranium are the spins alone, without the orbital moments that spin–orbit coupling brings. The real moments on uranium, and their order, may be quite different, or they may vanish.", "r²SCAN puts the filled 5f levels of uranium too high and the empty ones too low, so the real gap may be much wider than r²SCAN's.", "With spin–orbit coupling a gap in r²SCAN is usually too narrow, so it needn't be nearer the real one than the gap without.", "r²SCAN can choose the wrong magnetic order, or give one to a crystal that really has none."], "caution": "The crystal's structure or ground state is in some doubt; see the notes after the results.", "values": {"refractive_index_at_long_wavelengths": 2.43, "electronic_permittivity": 5.93, "refractive_index_at_589_nm": 2.81, "refractive_index_at_589_nm_by_polarisation": {"perpendicular to the ab plane": 2.42, "along b": 2.97, "along a": 2.98}, "birefringence_at_long_wavelengths": 0.273, "birefringence_at_589_nm": 0.561, "abbe_number": null, "onset_of_direct_absorption_at_1_per_μm_eV": 2.28, "onset_above_band_gap_eV": 0.09, "onset_of_direct_absorption_at_10_per_μm_eV": 2.39, "direct_absorption_at_589_nm_per_μm": 0, "efficiency_of_an_ideal_solar_cell_0.5_μm_thick_by_direct_absorption_percent": 16.1}, "structure": {"cell": {"a": 6.548, "b": 11.342, "c": 6.959, "beta": 108.25}, "sites": [["Na", "2a", 0, 0, 0], ["Na", "4g", 0, 0.3325, 0], ["Mn", "4h", 0, 0.1666, 0.5], ["U", "2d", 0, 0.5, 0.5], ["S", "4i", 0.2381, 0, 0.7194], ["S", "8j", 0.2407, 0.3324, 0.7198]], "relaxed_in": "r²SCAN", "starting_structure": "a calculated one from the Alexandria database"}, "ground_state": {"method": "r²SCAN", "program": "dft", "energy_above_hull_meV_per_atom": 0, "magnetic_order": "ferrimagnetic", "kind_of_order_is_decided_in_this_method": false}, "notes_on_the_results": {"notes": ["Every transition is moved up by 0.97 eV, which makes the least direct gap 2.26 eV, as in HSE06. The band gap in HSE06 is 2.20 eV, and without phonons nothing is absorbed between the two.", "The transition across r²SCAN's least direct gap, at a point near k = (0.26, 1, −0.15), is weak: its Kane energy 2|p|²/m is 0.03 eV, as a mean over polarisations. The first transition at that point whose mean Kane energy is 1 eV or more lies 2.67 eV higher.", "The polarisations' onsets lie close together: their spread, from where one reaches 1 per μm to where all do, is 0.05 eV.", "Up to 9 eV, the mean ε₂, smoothed by 0.1 eV, has peaks of 5.2 at 2.7 eV, 5.7 at 5.3 eV and 6.4 at 7.1 eV.", "The mean index rises by 0.2501 from 656 to 486 nm, for an Abbe number of 7.2, which doesn't count, since the crystal absorbs at or near those wavelengths.", "Sunlight (AM1.5G) offers 10.7 mA/cm² above the band gap of 2.20 eV, of which a film 500 nm thick on a mirror, with no reflection at its front, absorbs 9.2 by direct transitions. With only the radiative loss of a perfect absorber with that gap, a film's efficiency would be 16.1%.", "In a magnet one shift for all transitions is crude, and those within an ion's own shell, which colour many such crystals, are missing. Its magnetic order, with its orbitals, has less symmetry than the given structure, and so adds to any difference between polarisations. Domains, or warmth, would average that part out. With uranium, spin–orbit coupling could lower the edge by anything from almost nothing to about 1.2 eV, and no value from this spectrum is corrected for that. If p, d or f levels of uranium form a band edge, spin–orbit coupling mixes them, which can brighten a weak or forbidden transition, though not one that parity forbids. r²SCAN misplaces the f levels of uranium, so the transitions from or to them are unreliable.", "The remaining notes are on the crystal's structure and ground state.", "The magnetic order is undecided, since the lowest states are too close to rank with confidence.", "The gap depends on the order: in r²SCAN and on the same k-points, another state, with opposed spins and no net moment, has a gap that is 0.05 eV wider."]}, "run_times": {"this_property": ["HSE06 single point with band energies, 2 runs (12 atoms, 30 k-points, bands at 9 k-points, spin-polarised): 6.3 to 6.7 min each on 16 vCPUs (Intel Xeon).", "PBEsol+U single point, 2 runs (12 atoms, 18 k-points, spin-polarised): 19 to 21 s each on 4 vCPUs (Intel Xeon).", "PBEsol+U search for the lowest filling of the orbitals (12 atoms, 18 k-points, spin-polarised, light settings): 54 s on 4 vCPUs (Intel Xeon).", "r²SCAN single point with independent-particle optics, 2 runs (12 atoms, 192 k-points, spin-polarised): 1.8 min (1 k-point for the optics, 40 empty bands) and 14 min (70 empty bands, k·p interpolation between the k-points) on 16 vCPUs (Intel Xeon).", "Together these used 7.9 vCPU-hours."]}}